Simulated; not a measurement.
{"material": "amorphous Sb₁₇Ge₅Se₅₅Te₂₃", "family": "selector and phase-change alloys", "design": {"base": "Se", "second": "Sb", "second_percent": 17, "third": "Ge", "third_percent": 5, "fourth": "Te", "fourth_percent": 23}, "nominal_atomic_percent": {"Ge": 5.0, "Sb": 17.0, "Se": 55.0, "Te": 23.0}, "method": "One cell of this glass. A learned potential (a NEP) made a melt of about 100 atoms at 1400 K. The DFT code then cooled it on r²SCAN+rVV10's own forces, from 1200 to 300 K at 14 K/ps under 0.3 GPa, at Γ, with large-core PAW datasets, a cutoff of 300 eV, a smearing of 0.15 eV, steps of 10 fs and a loose convergence of the electrons. It then relaxed the atoms and the volume at 0 K, with its usual datasets. One cell's values scatter about the glass's. The load was chosen to bring six trial glasses near their measured densities when a learned potential cooled them. So fast a quench leaves more disorder than a real glass has, and the composition may really crystallise or unmix. The DFT code calculated the cells in r²SCAN+rVV10 at Γ, without spin. A cell counts as relaxed if no force is over 0.15 eV/Å. A learned potential proposes how the ions follow a strain or a field, and directions in which it slides are pinned. That can leave one cell's modulus a fifth too high. The moduli are Voigt's averages, an upper bound. Neighbours are counted within 0.4 Å of the sum of their covalent radii but not across four-membered rings, and their means are over the atoms. The mean bond length averages each kind of bond's median. The formation energy is from the elements' crystals, in the same build and at the same cutoff but on their own k-meshes, with no correction. The electrons' responses are plain r²SCAN's. ε∞ and the Born charges are by perturbation theory, on a shifted 2×2×2 mesh. The spectrum is the DFT code's, of independent electrons on a 2×2×2 mesh, with the empty bands raised by HSE06's shift. Tauc's line is fitted where α is 100,000 to 400,000 per cm. The index is at 1550 nm, from that spectrum alone. The index leaves out the defects' absorption, below the Tauc gap or under 0.25 eV in r²SCAN. From that cut up to the foot of the range of Tauc's fit, or to 0.2 eV above the cut if that is higher, ε₂ is capped by a curve of Tauc's form, (1 − cut/E)², which is scaled to meet the spectrum there, so that ε₂ falls to zero with no step. That shape is a choice. The cut, and the share of ε₂ that the cap keeps, are the whole glass's. A nearly gapless cell's index can be a fifth from the others'. In plain r²SCAN this cell's gap is 0.95 eV at Γ, but 0.76 eV on the spectrum's mesh, so a gap at Γ overstates its band gap.", "check_against_measurements": "None of these values has been checked against measurements.", "atoms_in_the_cell": {"Ge": 5, "Sb": 16, "Se": 53, "Te": 22}, "density_g_per_cm3": 5.069, "youngs_modulus_gpa": null, "mean_coordination": 2.417, "mean_bond_length_angstrom": 2.608, "formation_energy_ev_per_atom": -0.056, "static_dielectric_constant": 26.384, "refractive_index": 3.391, "tauc_gap_ev": 1.14, "bulk_modulus_gpa": null, "shear_modulus_gpa": null, "electronic_dielectric_constant": 11.23, "hse06_gap_between_levels_at_gamma_ev": 1.324, "failures": [], "structure_relaxed_by_dft": {"cubic_cell_side_angstrom": 14.499, "positions_angstrom": {"Ge": [[5.646, 1.302, 11.077], [13.015, 0.343, 12.659], [10.424, 3.314, 8.514], [14.476, 7.525, 14.332], [13.955, 7.79, 7.572]], "Sb": [[8.044, 0.09, 6.5], [6.739, 11.391, 0.225], [4.291, 12.749, 10.457], [8.202, 4.063, 5.905], [8.675, 13.785, 11.815], [10.158, 8.104, 1.233], [11.949, 1.109, 5.523], [11.735, 10.308, 9.201], [3.173, 10.591, 1.758], [1.251, 1.453, 5.311], [13.506, 3.573, 9.83], [1.981, 5.159, 6.838], [3.122, 3.743, 11.21], [0.641, 9.858, 4.19], [8.715, 3.554, 1.592], [5.17, 11.922, 4.88]], "Se": [[11.788, 9.595, 2.711], [13.994, 13.975, 5.968], [5.54, 5.119, 14.196], [12.884, 11.279, 1.322], [3.027, 13.236, 8.253], [13.919, 5.607, 6.652], [8.214, 6.945, 9.021], [4.761, 1.06, 4.903], [13.401, 9.557, 6.109], [10.328, 13.631, 7.087], [2.038, 11.673, 5.464], [2.152, 4.353, 4.35], [0.726, 5.369, 13.684], [9.463, 5.091, 14.132], [4.234, 3.29, 13.596], [13.353, 12.494, 3.312], [14.317, 2.194, 11.966], [11.156, 3.269, 2.403], [11.045, 4.45, 10.488], [1.197, 11.834, 8.796], [0.066, 10.304, 11.828], [6.694, 8.807, 14.483], [3.278, 6.325, 11.274], [5.28, 3.153, 5.941], [7.051, 11.779, 12.138], [5.465, 3.481, 10.077], [1.443, 8.227, 8.771], [9.998, 13.565, 14.075], [9.209, 10.459, 9.558], [7.574, 12.926, 4.288], [5.131, 7.186, 6.726], [1.794, 2.234, 1.009], [13.794, 2.832, 4.467], [0.176, 7.412, 2.173], [3.531, 0.514, 11.755], [5.849, 10.466, 8.614], [7.982, 5.272, 3.416], [10.762, 4.487, 6.479], [12.192, 1.695, 8.581], [5.393, 10.149, 3.005], [11.033, 1.158, 13.694], [8.644, 1.818, 4.613], [3.957, 6.164, 1.385], [1.117, 9.568, 13.741], [6.241, 14.175, 9.433], [8.265, 2.424, 8.418], [9.363, 9.983, 14.138], [7.189, 1.2, 12.886], [4.132, 11.718, 14.136], [12.032, 7.729, 9.014], [2.465, 8.048, 4.674], [12.333, 13.201, 11.114], [0.137, 0.729, 1.699]], "Te": [[4.081, 8.301, 0.021], [0.132, 13.525, 14.27], [7.753, 4.493, 12.26], [4.728, 4.824, 4.043], [8.322, 8.796, 3.851], [0.79, 6.741, 10.859], [12.596, 5.738, 2.543], [3.819, 0.538, 1.043], [13.74, 13.5, 8.798], [11.321, 14.107, 3.089], [1.697, 2.533, 7.948], [5.932, 1.362, 2.65], [2.919, 13.272, 3.275], [5.84, 8.012, 9.047], [9.692, 10.65, 6.987], [13.136, 4.09, 0.371], [12.045, 10.436, 12.583], [9.771, 7.89, 6.018], [8.152, 7.183, 11.559], [3.761, 9.509, 6.415], [9.683, 11.312, 3.566], [12.066, 7.687, 13.288]]}}, "notes_on_the_results": {"why_null": "Values of youngs_modulus_gpa, bulk_modulus_gpa and shear_modulus_gpa that aren't known to be sound are left out."}, "run_times": ["melt and quench on a learned NEP in LAMMPS, and an anneal on PET-MAD-S 1.6, of which only 4 hot melts are used here, 6 runs (96 to 104 atoms): 646 to 1,484 s each on 4 vCPUs (AMD EPYC, Intel Xeon).", "r²SCAN+rVV10 dynamics in the DFT code, for one of a quench's four stages, 16 runs (96 to 104 atoms): 221 to 406 s each on one H100.", "r²SCAN+rVV10 relaxation, 4 runs (96 to 104 atoms): 124 to 329 s each on 8 vCPUs (AMD EPYC).", "r²SCAN optical spectrum and HSE06 levels in the DFT code, 4 runs (96 to 104 atoms): 156 to 316 s each on 16 vCPUs (AMD EPYC, Intel Xeon).", "r²SCAN+rVV10 elastic constants in the DFT code, with the ions' moves proposed by the learned potential PET-MAD-S 1.6, 4 runs (96 to 104 atoms): 181 to 295 s each on 16 vCPUs (AMD EPYC, Intel Xeon).", "r²SCAN response to a field in the DFT code, 4 runs (96 to 104 atoms): 23 to 32 s each on one H100.", "r²SCAN+rVV10 force constants in the DFT code, along moves proposed by the learned potential PET-MAD-S 1.6, 4 runs (96 to 104 atoms): 176 to 286 s each on 16 vCPUs (AMD EPYC, Intel Xeon)."]}